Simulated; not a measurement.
{"formula": "SmFe4P12", "space_group": "Im-3", "property": "electric field gradients and quadrupole couplings", "method": {"name": "r²SCAN", "program": "our DFT code", "known_error": "In our tests on 74 crystals, 83 quadrupole couplings of various elements lay typically 10% from the measured ones, and within 25% four times in five, though small ones can be far off."}, "notes": ["The gradients are for atoms at rest. Vzz is the tensor's principal value of largest size.", "In our tests on five metals of lanthanides with 4f in the core, each relaxed in both codes, our DFT code's and VASP's gradients at atoms other than the lanthanide and Pt differed by up to a quarter, and small ones and their asymmetries by more.", "The remaining notes are on the crystal's structure and ground state.", "Sm is calculated as trivalent, with its 4f electrons held in the core, so their moment and levels are left out. Its PAW file is pslibrary's, regenerated with an added f projector that was set by agreement with VASP.", "r²SCAN puts the magnetic metals Cr, Fe and Co too low in energy beside many of their compounds, so one that has been made can seem unstable, most of all where that element is among its competing phases."], "caution": "Some of these results are doubtful; see the notes after them.", "structure": {"cell": {"a": 7.774}, "sites": [["Sm", "2a", 0, 0, 0], ["Fe", "8c", 0.25, 0.25, 0.25], ["P", "24g", 0, 0.1505, 0.3528]], "relaxed_in": "r²SCAN", "starting_structure": "a calculated one from the Materials Project"}, "values": {"sites": {"Sm": {"Vzz_1e21_V_per_m2": 0.0}, "Fe": {"Vzz_1e21_V_per_m2": 3.24, "asymmetry": 0.0, "Vzz_axis": "along ⟨111⟩"}, "P": {"Vzz_1e21_V_per_m2": -5.47, "asymmetry": 0.68}}}, "ground_state": {"method": "r²SCAN", "program": "our DFT code", "energy_above_hull_meV_per_atom": 17, "magnetic_order_without_4f_moments": "none"}, "notes_on_the_results": {"notes": ["Among the atoms of Fe, Vzz lies along 4 different directions.", "By Löwdin's projections, Fe's d orbitals hold 7.12 electrons, and dxy + dx²−y² − (dxz + dyz)/2 − dz² is −0.03, with z along the axis of Vzz. These counts move charge from anions to cations, so they compare only between sites with like neighbours, and to about 0.03 electron. A positive imbalance makes Vzz more positive, but uneven p orbitals, which aren't counted, often outweigh it.", "At P, a coarser mesh of k-points may change the gradient by up to a quarter, or by 0.04 × 10²¹ V/m² where it is small."]}, "run_times": {"this_property": ["Our DFT code, r²SCAN single point with electric field gradients (17 atoms, 864 k-points): 12 s on 16 vCPUs (AMD EPYC).", "Our DFT code, r²SCAN single point with electric field gradients (17 atoms, 8×8×8 k-mesh): 19 s on 4 vCPUs (AMD EPYC).", "Our DFT code, r²SCAN single point (17 atoms, 8×8×8 k-mesh): 27 s on 4 vCPUs (AMD EPYC).", "Together these used 6.3 vCPU-minutes."]}}